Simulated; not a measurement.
{"formula": "V3MoRh4", "space_group": "Pmma", "property": "magnetic ground state among collinear orders", "method": {"name": "r²SCAN", "program": "dft", "known_error": "On metals of V to Ni other than oxides and halides in our tests, it told rightly whether a magnet has a net moment or is an antiferromagnet in 82 of 96, made strong magnets' net moments 14% too large on average, and gave moments to 13 of 22 that have no magnetic order. Its competing phases and elements may have used any of our builds. Put on one zero, their energies agreed within 0.13 meV per atom in nine of ten, but about one magnetic run in fifty ended in another state."}, "notes": ["The moments are spins alone, and a site's is that within a sphere whose radius is about 0.4 of its atom's shortest bond.", "A label such as V1 counts that element's sites, in the structure's order.", "Plain r²SCAN's moments in the antiferromagnetic metals that we tested were about right where the measured ones are large, but 1 to 2 μB too high where those are about 2 μB or less. Plain r²SCAN also gives moments, small or large, to many metals that have no magnetic order."], "caution": "Some of these results are doubtful; see the notes after them.", "structure": {"cell": {"a": 8.704, "b": 5.459, "c": 4.637}, "sites": [["V", "2a", 0, 0, 0], ["V", "2e", 0.25, 0, 0.3546], ["V", "2f", 0.25, 0.5, 0.3519], ["Mo", "2b", 0, 0.5, 0], ["Rh", "4h", 0, 0.2479, 0.5], ["Rh", "4k", 0.25, 0.2458, 0.8555]], "relaxed_in": "r²SCAN", "starting_structure": "a calculated one from the Alexandria database"}, "values": {"magnetic_order": "antiferromagnetic", "kind_of_order_is_decided_in_this_method": false, "net_moment_μB_per_formula_unit": 0.0, "site_moments_μB": {"V1": [0.9, -0.9], "V2": [1.02, -1.02]}, "list_of_orders": [{"order": "the ground state's order (spins opposed in half of the V1–V2 pairs at 2.73 Å, half at 3.71 Å and none of the V2–V2 pairs at 4.57 Å)", "energy_meV_per_magnetic_atom": -13.3}, {"order": "spins opposed in all of the V2–V3 pairs at 2.72 Å, half of the V1–V2 pairs at 2.73 Å, half at 3.71 Å, half of the V1–V3 pairs at 3.85 Å and all of the V2–V2 pairs at 4.57 Å (0.8 μB on V)", "energy_meV_per_magnetic_atom": -13.2}, {"order": "spins opposed in all of the V2–V3 pairs at 2.72 Å, half of the V1–V2 pairs at 2.73 Å, half at 3.71 Å, half of the V1–V3 pairs at 3.85 Å and none of the V2–V2 pairs at 4.57 Å (0.6 to 1.0 μB on V)", "energy_meV_per_magnetic_atom": -12.6}, {"order": "parallel spins (0.2 to 0.7 μB on V)", "energy_meV_per_magnetic_atom": 0}]}, "ground_state": {"method": "r²SCAN", "program": "dft", "energy_above_hull_meV_per_atom": 51}, "notes_on_the_results": {"notes": ["By their coarse meshes of k-points, the list's energies can be several meV off.", "The magnetic order is undecided, since the lowest states are too close to rank with confidence. One of them has a net moment of 0.8 μB per formula unit, and the values are for another. Spins are opposed in half of the V1–V2 pairs at 2.73 Å and in half at 3.70 Å.", "This is the lowest state found from 15 collinear starts. The list's distances and energies, per magnetic atom, are from rougher runs with fewer k-points, on the structure relaxed from parallel spins. With the two compared states relaxed and with the full k-points, this state lies 20 meV per magnetic atom below parallel spins. The list leaves out further states, from −10.6 up. The atoms that count as magnetic here are 2/3 of the V.", "In its magnetic order, a distortion shifts atoms by up to 0.04 Å, which is averaged out in the structure that is given."]}}